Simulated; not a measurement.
{"series": "Ions by the loss of X from Ga(NHtBu)X2, in the gas", "what_changes": "the ligand X", "about": "These values are gathered from the members' own records, and the series may have further members that aren't given here. A pair of members is compared in the methods that have both. The methods disagree on it if two put it in opposite orders, each by more than any stated margin, and it's otherwise too close to tell if one is within that margin. Signs are counted likewise. A percentage is null where the mean size is within the margin. Agreement between methods doesn't show that they're right.", "quantities": [{"quantity": "the threshold at 0 K of dissociative attachment, with the electron on what is lost, in eV", "methods_and_checks": ["A threshold is the least energy that an electron has to bring for the parts at rest, with no barrier or resonance calculated, and a negative one means that the step gives out energy. Single points in PySCF, in a triple-zeta basis with diffuse functions (quadruple zeta for CCSD(T)), on ωB97X-D3(BJ) structures, with a shared spin–orbit shift and, unless the value is vertical, zero-point energy. A member may never have been made. Each ion has the lowest form that any start reached. Other isomers weren't searched for, and may lie lower. Thresholds of attachment aren't checked against measurements."], "members": [{"member": "e⁻ + GaH2(NHtBu) → GaH(NHtBu) + H⁻ (X = H)", "ωB97M-V": 2.7, "PBE0-D3(BJ)": 2.73, "r²SCAN-D4": 2.66, "B2GP-PLYP-D3(BJ)": 2.88, "CCSD(T)": 2.77}, {"member": "e⁻ + GaMe2(NHtBu) → GaMe(NHtBu) + CH3⁻ (X = Me)", "ωB97M-V": 3.21, "PBE0-D3(BJ)": 3.21, "r²SCAN-D4": 3.11, "B2GP-PLYP-D3(BJ)": 3.24}, {"member": "e⁻ + GaCl2(NHtBu) → GaCl(NHtBu) + Cl⁻ (X = Cl)", "ωB97M-V": 0.76, "PBE0-D3(BJ)": 0.75, "r²SCAN-D4": 0.69, "B2GP-PLYP-D3(BJ)": 0.8}], "agreement": {"margin": 0.05, "all methods": {"on_each_member's_sign": {"agree": 3, "disagree": 0}, "on_each_pair's_order": {"agree": 3, "disagree": 0}}, "PBE0-D3(BJ) against ωB97M-V": {"on_each_member's_sign": {"agree": 3, "disagree": 0}, "on_each_pair's_order": {"agree": 3, "disagree": 0}, "mean_difference": 0.00667, "mean_absolute_difference_as_percent_of_the_mean_size": 0.6, "mean_absolute_difference_in_changes_between_members_as_percent_of_their_mean_size": 1.6}, "r²SCAN-D4 against ωB97M-V": {"on_each_member's_sign": {"agree": 3, "disagree": 0}, "on_each_pair's_order": {"agree": 3, "disagree": 0}, "mean_difference": -0.07, "mean_absolute_difference_as_percent_of_the_mean_size": 3.1, "mean_absolute_difference_in_changes_between_members_as_percent_of_their_mean_size": 2.4}, "B2GP-PLYP-D3(BJ) against ωB97M-V": {"on_each_member's_sign": {"agree": 3, "disagree": 0}, "on_each_pair's_order": {"agree": 3, "disagree": 0}, "mean_difference": 0.0833, "mean_absolute_difference_as_percent_of_the_mean_size": 3.7, "mean_absolute_difference_in_changes_between_members_as_percent_of_their_mean_size": 6.1}}}, {"quantity": "the threshold at 0 K of dissociative ionisation, in eV", "methods_and_checks": ["A threshold is the least energy that an electron has to bring for the parts at rest, with no barrier or resonance calculated, and a negative one means that the step gives out energy. Single points in PySCF, in a triple-zeta basis with diffuse functions (quadruple zeta for CCSD(T)), on ωB97X-D3(BJ) structures, with a shared spin–orbit shift and, unless the value is vertical, zero-point energy. A member may never have been made. Each ion has the lowest form that any start reached. Other isomers weren't searched for, and may lie lower. The check that follows covers only the members that are marked as within it. On 16 measured thresholds of dissociative ionisation (of halomethanes, three hydrides and three carbonyls), ωB97M-V is off by a mean of 0.25 eV (2.1%), which passes the limit of 3% that was set beforehand, as do its trends."], "members": [{"member": "e⁻ + GaMe2(NHtBu) → GaMe(NHtBu)⁺ + CH3 + 2 e⁻ (X = Me)", "ωB97M-V": 9.08, "PBE0-D3(BJ)": 8.96, "r²SCAN-D4": 8.89, "B2GP-PLYP-D3(BJ)": 8.99}, {"member": "e⁻ + GaCl2(NHtBu) → GaCl(NHtBu)⁺ + Cl + 2 e⁻ (X = Cl)", "ωB97M-V": 11.23, "PBE0-D3(BJ)": 11.18, "r²SCAN-D4": 11.25, "B2GP-PLYP-D3(BJ)": 11.2}], "agreement": {"margin": 0.05, "all methods": {"on_each_member's_sign": {"agree": 2, "disagree": 0}, "on_each_pair's_order": {"agree": 1, "disagree": 0}}, "PBE0-D3(BJ) against ωB97M-V": {"on_each_member's_sign": {"agree": 2, "disagree": 0}, "on_each_pair's_order": {"agree": 1, "disagree": 0}, "mean_difference": -0.085, "mean_absolute_difference_as_percent_of_the_mean_size": 0.8, "mean_absolute_difference_in_changes_between_members_as_percent_of_their_mean_size": 3.3}, "r²SCAN-D4 against ωB97M-V": {"on_each_member's_sign": {"agree": 2, "disagree": 0}, "on_each_pair's_order": {"agree": 1, "disagree": 0}, "mean_difference": -0.085, "mean_absolute_difference_as_percent_of_the_mean_size": 1.0, "mean_absolute_difference_in_changes_between_members_as_percent_of_their_mean_size": 9.8}, "B2GP-PLYP-D3(BJ) against ωB97M-V": {"on_each_member's_sign": {"agree": 2, "disagree": 0}, "on_each_pair's_order": {"agree": 1, "disagree": 0}, "mean_difference": -0.06, "mean_absolute_difference_as_percent_of_the_mean_size": 0.6, "mean_absolute_difference_in_changes_between_members_as_percent_of_their_mean_size": 2.8}}}, {"quantity": "the threshold at 0 K of dissociative attachment, with the electron on what remains, in eV", "methods_and_checks": ["A threshold is the least energy that an electron has to bring for the parts at rest, with no barrier or resonance calculated, and a negative one means that the step gives out energy. Single points in PySCF, in a triple-zeta basis with diffuse functions (quadruple zeta for CCSD(T)), on ωB97X-D3(BJ) structures, with a shared spin–orbit shift and, unless the value is vertical, zero-point energy. A member may never have been made. Each ion has the lowest form that any start reached. Other isomers weren't searched for, and may lie lower. Thresholds of attachment aren't checked against measurements."], "members": [{"member": "e⁻ + GaMe2(NHtBu) → GaMe(NHtBu)⁻ + CH3 (X = Me)", "ωB97M-V": 2.01, "PBE0-D3(BJ)": 2.0, "r²SCAN-D4": 1.83, "B2GP-PLYP-D3(BJ)": 2.01}, {"member": "e⁻ + GaCl2(NHtBu) → GaCl(NHtBu)⁻ + Cl (X = Cl)", "ωB97M-V": 1.98, "PBE0-D3(BJ)": 2.06, "r²SCAN-D4": 2.05, "B2GP-PLYP-D3(BJ)": 2.05}], "agreement": {"margin": 0.05, "all methods": {"on_each_member's_sign": {"agree": 2, "disagree": 0}, "on_each_pair's_order": {"agree": 0, "disagree": 0, "too_close_to_tell": 1}}, "PBE0-D3(BJ) against ωB97M-V": {"on_each_member's_sign": {"agree": 2, "disagree": 0}, "on_each_pair's_order": {"agree": 0, "disagree": 0, "too_close_to_tell": 1}, "mean_difference": 0.035, "mean_absolute_difference_as_percent_of_the_mean_size": 2.3, "mean_absolute_difference_in_changes_between_members_as_percent_of_their_mean_size": null}, "r²SCAN-D4 against ωB97M-V": {"on_each_member's_sign": {"agree": 2, "disagree": 0}, "on_each_pair's_order": {"agree": 0, "disagree": 0, "too_close_to_tell": 1}, "mean_difference": -0.055, "mean_absolute_difference_as_percent_of_the_mean_size": 6.3, "mean_absolute_difference_in_changes_between_members_as_percent_of_their_mean_size": null}, "B2GP-PLYP-D3(BJ) against ωB97M-V": {"on_each_member's_sign": {"agree": 2, "disagree": 0}, "on_each_pair's_order": {"agree": 0, "disagree": 0, "too_close_to_tell": 1}, "mean_difference": 0.035, "mean_absolute_difference_as_percent_of_the_mean_size": 1.8, "mean_absolute_difference_in_changes_between_members_as_percent_of_their_mean_size": null}}}]}